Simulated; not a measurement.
{"formula": "AgCdCr4Se8", "space_group": "F-43m", "property": "orbital make-up of the electronic states", "method": {"name": "r²SCAN, with Löwdin's projections of the states", "program": "our DFT code", "known_error": "In our tests on 61 crystals, our DFT code and VASP agreed within 0.05 eV on a centre and 1 point on a share nine times in ten, but another choice of orbitals often changes a share by 10 to 60% of itself, and typically moves a centre by 0.1 eV, or by 0.3 for an early metal's d and 0.7 for a metal's p."}, "notes": ["Our DFT code projects the states on free atoms' orbitals, made orthogonal by Löwdin's method, and our own script averages over energy, so counts and shares are approximate.", "A shell's centre is the mean energy of the middle 80% of its filled states, over all its element's atoms, and its marks are the means around their 10% and 90% points. Its count includes its share of the bonds, so a formally empty shell has one too.", "In our tests against measurement (in arXiv:1505.05245 and arXiv:2007.11150), r²SCAN put the d states of Zn and Cd 1.6 to 3.2 eV too high.", "Energies are from the Fermi level, and states are counted down to −12 eV, or −17 for Cd 4d, Cr 3d and Se 4p. A shell may have gaps between its marks, so its centre is a mean and needn't be a level. Weight in a distant band can pull a mark far out, and the centre too.", "Densities of states are of both spins, and are converged to about 5%, except beside narrow peaks and in dips. Those at the Fermi level are averaged over about 0.1 eV, so beside a steep edge they take in its tail.", "The rest of the states lies in shells that aren't named, such as most elements' outer s, or in no orbital, as between the atoms. Most metals' empty p shells aren't projected on, so their neighbours' counts and shares take in part of that weight.", "These states are calculated without spin–orbit coupling, which would split Se 4p.", "The remaining notes are on the crystal's structure and ground state.", "Without a U, r²SCAN can turn an insulating sulfide or selenide with moments into a metal, as r²SCAN did GaV₄S₈ in our tests, though most such metals had no gap in HSE06 either.", "r²SCAN can give a metal moments that are too large, or that the real one lacks, and can choose the wrong order."], "structure": {"cell": {"a": 10.746}, "sites": [["Ag", "4a", 0, 0, 0], ["Cd", "4c", 0.25, 0.25, 0.25], ["Cr", "16e", 0.6265, 0.6265, 0.6265], ["Se", "16e", 0.3896, 0.3896, 0.3896], ["Se", "16e", 0.8615, 0.8615, 0.8615]], "relaxed_in": "r²SCAN", "starting_structure": "a calculated one from the Materials Project"}, "values": {"filled_shells": {"Ag 4d": {"electrons_per_atom": 9.7, "centre_eV": -3.63, "lower_mark_eV": -4.7, "upper_mark_eV": -1.7}, "Cd 4d": {"electrons_per_atom": 10.0, "centre_eV": -8.46, "lower_mark_eV": -8.6, "upper_mark_eV": -8.3}, "Cr 3d": {"electrons_per_atom": 4.7, "centre_eV": -1.99, "lower_mark_eV": -4.5, "upper_mark_eV": -0.8}, "Se 4p": {"electrons_per_atom": 4.7, "centre_eV": -2.73, "lower_mark_eV": -4.8, "upper_mark_eV": -0.8}}, "states_at_the_fermi_level_per_eV_per_atom": 0.35, "mean_states_per_eV_per_atom_in_ranges_from_the_fermi_level": {"−1.5 to 0 eV": 0.85, "−0.3 to 0 eV": 0.4, "0 to 0.3 eV": 0.23, "0 to 1.5 eV": 0.087}, "shares_at_the_fermi_level_percent": {"Se 4p": 73, "Cr 3d": 17, "Ag 4d": 6, "the rest": 4}, "states_at_the_fermi_level_per_eV_per_atom_of_its_element": {"Ag 4d": 0.28, "Cd 4d": 0.021, "Cr 3d": 0.21, "Se 4p": 0.45}}, "ground_state": {"method": "r²SCAN", "program": "our DFT code", "energy_above_hull_meV_per_atom": 4, "magnetic_order": "ferromagnetic"}, "notes_on_the_results": {"notes": ["Within 1.5 eV of the Fermi level the density of states, per eV and atom and averaged over about 0.1 eV, is highest (1.73) at −1.30 eV. It stays above half of that from −2.93 to −0.83 eV, which reaches beyond those 1.5 eV. Unaveraged, it is under 0.002, as in a gap or a very light band, from about +0.38 to +1.08 eV.", "The remaining notes are on the crystal's structure and ground state.", "The ground state's Fermi level lies about 0.3 eV below a gap of about 0.7 eV, with 1 hole between them for every 14 atoms."]}, "run_times": {"this_property": ["Our DFT code, r²SCAN single point with density of states (14 atoms, 6×6×6 k-mesh, 11×11×11 k-mesh for the density of states, spin-polarised): 93 s on 16 vCPUs (Intel Xeon)."]}}